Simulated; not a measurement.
{"formula": "ZnGa2S4", "space_group": "P-42m", "property": "Seebeck coefficient against doping and temperature", "of": {"carriers": "holes"}, "method": {"name": "Boltzmann equation at a constant relaxation time, on r²SCAN's bands with spin–orbit coupling", "program": "The DFT code and BoltzTraP2 26.3.1", "known_error": "In our only tests with gaps over 1 eV in r²SCAN, on three oxides and TiCoSb, whose gaps reach 2.2 eV, it fell short of all 14 measured coefficients, typically by a third."}, "notes": ["BoltzTraP2 interpolated the bands from 232 k-points that symmetry leaves distinct, and misses further points near the edges by about 1 meV.", "Each mass is that of one parabolic band with as many holes and the same conductivity or Seebeck coefficient.", "The values without an axis are for grains of all orientations side by side.", "While one sign of carrier conducts, the coefficient depends on how the relaxation time changes with energy, and not on its length. The second set of values has scattering in proportion to the density of states, which in doped crystals missed measurements by more, nearly always falling short, and sometimes had the wrong sign.", "Doping only moves the Fermi level in the static crystal's bands, which is crude at 10²¹ per cm³. Phonon drag and polarons are left out, and whether the crystal can be so doped or so heated isn't calculated.", "The remaining notes are on the crystal's structure and ground state.", "A real form can lie above another if it is made at high pressure or temperature. DFT can also misrank two forms, as r²SCAN puts rutile above anatase, and hcp Co above bcc.", "The gap in r²SCAN is typically 20 to 30% too narrow, by our tests."], "caution": "Some of these results are doubtful; see the notes after them.", "values": {"net_doping_per_cm3": [1e+18, 1e+19, 1e+20, 1e+21], "seebeck_coefficient_microvolt_per_K": {"300 K": [637, 440, 248, 104], "600 K": [748, 550, 354, 176], "900 K": [802, 604, 406, 216]}, "seebeck_coefficient_with_scattering_by_density_of_states_microvolt_per_K": {"300 K": [543, 349, 175, 41], "600 K": [664, 466, 272, 109], "900 K": [732, 534, 338, 159]}, "seebeck_coefficient_by_axis_microvolt_per_K": {"a": {"300 K": [640, 442, 251, 108], "600 K": [752, 553, 358, 179], "900 K": [804, 606, 408, 217]}, "c": {"300 K": [628, 431, 240, 94], "600 K": [736, 538, 342, 166], "900 K": [795, 597, 399, 211]}}, "conductivity_over_relaxation_time_1e18_per_ohm_m_s": {"300 K": [0.03, 0.3, 3.0, 26], "600 K": [0.026, 0.26, 2.6, 24], "900 K": [0.023, 0.23, 2.3, 22]}, "conductivity_over_relaxation_time_by_axis_1e18_per_ohm_m_s": {"a": {"300 K": [0.034, 0.34, 3.4, 31], "600 K": [0.03, 0.3, 3.0, 28], "900 K": [0.027, 0.27, 2.7, 26]}, "c": {"300 K": [0.022, 0.21, 2.1, 17], "600 K": [0.017, 0.17, 1.7, 15], "900 K": [0.014, 0.14, 1.4, 13]}}, "fermi_level_below_the_valence_band_top_eV": {"300 K": [-0.11, -0.05, 0.01, 0.12], "600 K": [-0.3, -0.18, -0.06, 0.08], "900 K": [-0.52, -0.34, -0.16, 0.04]}, "conductivity_mass_in_electron_masses": {"300 K": [0.94, 0.94, 0.95, 1.1], "600 K": [1.1, 1.1, 1.1, 1.2], "900 K": [1.2, 1.2, 1.2, 1.3]}, "seebeck_mass_in_electron_masses": {"300 K": [3.0, 3.1, 3.1, 3.8], "600 K": [3.6, 3.6, 3.6, 3.9], "900 K": [3.6, 3.6, 3.6, 3.7]}, "highest_power_factor_over_relaxation_time_1e10_W_per_m_K2_s": {"300 K": 29, "600 K": 74, "900 K": 100}, "doping_at_that_power_factor_per_cm3": {"300 K": 1e+21, "600 K": 1e+21, "900 K": 1e+21}, "seebeck_coefficient_at_that_power_factor_microvolt_per_K": {"300 K": 104, "600 K": 176, "900 K": 216}, "gap_of_these_bands_eV": 2.52}, "structure": {"cell": {"a": 5.191, "c": 5.387}, "sites": [["Zn", "1a", 0, 0, 0], ["Ga", "2f", 0.5, 0, 0.5], ["S", "4n", 0.2621, 0.2621, 0.2453]], "relaxed_in": "r²SCAN", "starting_structure": "a calculated one from the Materials Project"}, "ground_state": {"method": "r²SCAN", "program": "dft", "energy_above_hull_meV_per_atom": 9, "magnetic_order": "none"}, "notes_on_the_results": {"notes": ["The bands have a gap of 2.52 eV, against a gap of 2.54 eV without spin–orbit coupling.", "Within 0.3 eV of their top, the valence bands have maxima at Γ (one valley), at Γ (one valley, 0.04 eV lower), at A (one valley, 0.18 eV lower) and at Γ (one valley, 0.19 eV lower). Valleys with a barrier of under 15 meV between them count as one.", "The highest power factor is sought among the dopings of 10¹⁷ to 10²¹ per cm³ that give the coefficient the carriers' own sign, and leave the Fermi level within 0.5 eV of the gap. At 300, 600 and 900 K it is still rising at one of those limits.", "The remaining notes are on the crystal's structure and ground state.", "The crystal lies 9 meV per atom above another structure of this formula, one from the Materials Project in space group I-4."]}, "run_times": {"this_property": ["r²SCAN+SOC single point with band energies, 3 runs (7 atoms, 54 k-points): from 8 s (bands at 36 k-points) to 18 s (bands at 130 k-points) on 16 vCPUs (AMD EPYC), summing to 40 s.", "BoltzTraP2, band interpolation and Boltzmann transport (7 atoms, 18 bands, 232 irreducible k-points): 6 s on 4 vCPUs (AMD EPYC).", "BoltzTraP2, band interpolation and search for valleys (7 atoms, 18 bands, 232 irreducible k-points): 2 s on 4 vCPUs (AMD EPYC).", "Together these used 11 vCPU-minutes."]}}